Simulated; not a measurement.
{"formula": "AcCoRhO6", "space_group": "P312", "property": "altermagnetism and spin splitting", "method": {"name": "r²SCAN+U (U = 2.3 eV on Co)", "program": "dft", "known_error": "Its classing of a given order agreed with a second analysis for all 137 antiferromagnets in our tests, so it is as sure as the calculated order and structure."}, "notes": ["The values leave out spin–orbit coupling.", "The remaining notes are on the crystal's structure and ground state.", "The magnetic orders were compared without spin–orbit coupling, which is strong on Rh, and can change which is lowest.", "r²SCAN+U can choose the wrong magnetic order, or give one to a crystal that really has none."], "caution": "The crystal's structure or ground state is in some doubt; see the notes after the results.", "values": {"is_altermagnet": false, "largest_spin_moment_within_a_sphere_μB": 1.05}, "structure": {"cell": {"a": 5.053, "c": 5.357}, "sites": [["Co", "1a", 0, 0, 0], ["Rh", "1c", "1/3", "2/3", 0], ["Ac", "1f", "2/3", "1/3", 0.5], ["O", "6l", 0.0412, 0.3262, 0.8021]], "relaxed_in": "r²SCAN+U (U = 2.3 eV on Co)", "starting_structure": "a calculated one from the Alexandria database"}, "ground_state": {"method": "r²SCAN+U", "program": "dft", "energy_above_hull_meV_per_atom": 73, "magnetic_order": "antiferromagnetic"}, "notes_on_the_results": {"notes": ["In the calculated order, spins are parallel out to 5.05 Å, and opposed in all of the Rh–Rh pairs at 5.36 Å and in all at 7.36 Å. The real crystal's pattern can be another.", "It isn't an altermagnet, since a translation takes one spin's atoms to the other's, which makes the two spins' bands the same at every k-point. None of the orders that were searched is one.", "The remaining notes are on the crystal's structure and ground state.", "The crystal has moments on Rh, which has no U, and in our tests on such compounds so narrow a gap in r²SCAN+U was typically a seventh of HSE06's."]}}